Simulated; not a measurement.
{"formula": "Ni3Pt", "space_group": "I4/mmm", "property": "surface energy and work function", "of": {"face": "(1 0 1)", "termination": "half a plane of Ni, with Ni at 0.81 Å and Pt at 1.62 Å beneath it as cut"}, "method": {"name": "r²SCAN on a slab", "program": "dft", "known_error": "In our r²SCAN tests on four faces of Fe and Ni, work functions were 0.25 to 1.0 eV too low, and Fe's mean surface energy matched measurement; other magnets' are untested."}, "notes": ["The slab was started in the crystal's magnetic order, and no other was tried at the face.", "The surface stress is rough: in our test on one face of a metal, it went from 0.8 to 1.9 N/m with the mesh and the thickness.", "The moments are sizes, for each element's outermost atoms, however deep those lie. Each is within a sphere whose radius is about 0.4 of its atom's shortest bond, so a change in that bond at the face changes the value by that alone.", "The cut leaves half of one plane on each side, and a face that ends in a whole plane can have very different values.", "The cut breaks 41.0 Ni–Ni (2.56 to 2.57 Å) and 27.3 Ni–Pt (2.56 to 2.57 Å) bonds per nm², for the two new faces together.", "The slab is bare and stoichiometric. A learned potential (PET-OMat) chose its cut and starting positions, from which r²SCAN relaxed it. A reconstruction may have been missed, and no other thickness was tried.", "The values leave out spin–orbit coupling.", "The remaining notes are on the crystal's structure and ground state.", "r²SCAN can give a metal moments that are too large, or that the real one lacks, and can choose the wrong order."], "structure": {"cell": {"a": 3.629, "c": 7.211}, "sites": [["Ni", "2a", 0, 0, 0], ["Ni", "4d", 0, 0.5, 0.25], ["Pt", "2b", 0, 0, 0.5]], "relaxed_in": "r²SCAN", "starting_structure": "a calculated one from the Materials Project", "slab": {"atoms": 32, "thickness_A": 13.0, "surface_cell": {"a": 4.43, "b": 6.78, "gamma": 102.4}}}, "values": {"surface_energy_J_per_m2": 2.3, "work_function_eV": 4.49, "tensile_surface_stress_averaged_over_directions_N_per_m": 1.0, "outer_atoms_move_out_from_slab_middle_A": {"Ni": -0.24}, "moment_within_spheres_of_topmost_atoms_μB": {"Ni": 0.96, "Pt": 0.36}, "their_moment_within_spheres_in_the_crystal_μB": {"Ni": 0.83, "Pt": 0.4}}, "ground_state": {"method": "r²SCAN", "program": "dft", "energy_above_hull_meV_per_atom": 0, "magnetic_order": "ferromagnetic"}, "notes_on_the_results": {"notes": ["Another cut of this face gives 2.34 J/m², as the mean of its two sides."]}, "run_times": {"this_property": ["The learned potential PET-OMat, first guess at the structure, which DFT may not use (4 atoms): 10 s on 4 vCPUs (AMD EPYC).", "The learned potential PET-OMat, screening and relaxations of candidate slabs, 3 runs (at most 96 atoms): from 17 s (1 face) to 66 s (13 faces) on 16 vCPUs, summing to 1.9 min.", "r²SCAN relaxation in a fixed cell, 4 runs (spin-polarised, cell with vacuum): from 33 s (12 atoms, 100 k-points, 5 steps) to 2.4 min (32 atoms, 54 k-points, 4 steps) on 16 vCPUs (AMD EPYC), summing to 4.8 min.", "r²SCAN single point, 5 runs (spin-polarised): from 25 s (12 atoms, 225 k-points, cell with vacuum) to 4.1 min (32 atoms, 104 k-points, cell with vacuum) on 16 vCPUs (AMD EPYC), summing to 8.7 min.", "r²SCAN single point, 3 runs (4 atoms, spin-polarised): from 73 s (4,050 k-points) to 2.4 min (4,433 k-points) on 4 vCPUs (AMD EPYC), summing to 4.8 min.", "Together these used 4.4 vCPU-hours.", "These runs were for 4 cuts of its faces together."]}}